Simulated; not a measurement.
{"formula": "Rb3Pb2US6", "space_group": "C2/m", "property": "relaxed structure and formation energy", "method": {"name": "r²SCAN+rVV10", "program": "dft", "known_error": "On compounds of Pa to Cm in our tests, with or without rVV10, it missed over 50 measured formation enthalpies by 0.07 to 0.08 eV per atom and 147 volumes by 2.2% on average. Its competing phases and elements may have used any of our builds. Put on one zero, their energies agreed within 0.13 meV per atom in nine of ten, but about one magnetic run in fifty ended in another state."}, "notes": ["A learned potential took the relaxation's first steps, and DFT finished it. No distortion of lower symmetry was looked for, except any that an order of spins or orbitals brings, so the crystal may be unstable against one.", "The values with spin–orbit coupling rest on a further run, with no atom moved and the spins started along c. All the others leave it out. With Pa to Cm we haven't tested the coupling's effect on the formation energy against measurement, and it can differ much between functionals and between programs.", "The hull is built from a list of measured and predicted phases of these elements, in the same method. Most of those were relaxed by a learned potential and then loosely by DFT, which in a few left the potential's cell as it was.", "In our tests the cohesive energies of Th to Cm missed by up to 1 eV per atom.", "Without spin–orbit coupling, which lowers free atoms of Tl, Pb, Bi and Po, the cohesive energy is too high.", "A label such as Rb1 counts that element's sites, in the structure's order.", "The formation energy is relative to bcc Rb, fcc Pb, α-U and orthorhombic S₈.", "Our list of phases has no other structure of this formula, so none was compared.", "A partly filled 5f shell has several states in r²SCAN, and a calculation can end in one that is up to 0.1 eV per atom above the lowest, with another gap and another ranking of the magnetic orders.", "The moments on uranium are the spins alone, without the orbital moment, which opposes the spin and is usually as large or larger. The real moments on uranium, and their order, may be quite different, or they may vanish.", "Uranium has no stable isotope, so this crystal is radioactive.", "With spin–orbit coupling a gap in r²SCAN+rVV10 is usually too narrow, so it needn't be nearer the real one than the gap without.", "r²SCAN+rVV10 can choose the wrong magnetic order, or give one to a crystal that really has none."], "caution": "Some of these results are doubtful; see the notes after them.", "values": {"formation_energy_eV_per_atom": -1.342, "energy_above_hull_meV_per_atom": 0, "cohesive_energy_eV_per_atom": 4.11, "band_gap_eV": 1.47, "gap_is_direct": true, "least_direct_gap_eV": 1.47, "density_g_per_cm3": 5.28, "volume_Å3_per_atom": 28.86, "magnetic_order": "ferromagnetic", "kind_of_order_is_decided_in_this_method": false, "net_moment_μB_per_formula_unit": 1.0, "formation_energy_with_spin_orbit_eV_per_atom": -1.307, "band_gap_with_spin_orbit_eV": 1.24, "dimensions_of_bonding": 3, "is_polar": false, "nearest_neighbours_Å": {"U–S": 2.65, "Pb–S": 2.96, "Rb–S": 3.25}, "neighbours": {"Rb1": "6 S (4 at 3.25 and 2 at 3.49 Å) [RbS₆ octahedron, angles 72 to 108°]", "Rb2": "6 S (2 at 3.25, 2 at 3.31 and 2 at 3.41 Å) [RbS₆ octahedron, angles 71 to 104°]", "Pb": "6 S (2 at 2.96 and 4 at 2.97 Å) [PbS₆ octahedron, angles 77 to 98°]", "U": "6 S at 2.65 Å [US₆ octahedron]", "S1": "1 U at 2.65 Å, 2 Pb at 2.97 Å and 3 Rb (2 at 3.31 and 1 at 3.49 Å)", "S2": "1 U at 2.65 Å, 2 Pb at 2.96 and 2.97 Å and 3 Rb (2 at 3.25 and 1 at 3.41 Å)"}, "lowest_mixture_of_other_formulas": [{"formula": "Rb3US4", "space_group": "P2/c", "share_of_atoms": 0.667, "formation_energy_eV_per_atom": -1.603, "structure_is_from": "Alexandria"}, {"formula": "PbS", "space_group": "Fm-3m", "share_of_atoms": 0.333, "formation_energy_eV_per_atom": -0.671, "structure_is_from": "the Materials Project"}], "energy_above_that_mixture_meV_per_atom": -50}, "structure": {"cell": {"a": 7.331, "b": 12.644, "c": 7.854, "beta": 107.94}, "sites": [["Rb", "2a", 0, 0, 0], ["Rb", "4g", 0, 0.3224, 0], ["Pb", "4h", 0, 0.1653, 0.5], ["U", "2d", 0, 0.5, 0.5], ["S", "4i", 0.269, 0, 0.702], ["S", "8j", 0.2158, 0.3496, 0.6975]], "relaxed_in": "r²SCAN+rVV10", "before_relaxation": {"source": "a calculated one from the Alexandria database", "space_group": "C2/m", "cell": {"a": 7.408, "b": 12.803, "c": 7.958, "beta": 108.06}, "sites": [["Rb", "2a", 0, 0, 0], ["Rb", "4g", 0, 0.325, 0], ["Pb", "4h", 0, 0.1656, 0.5], ["U", "2d", 0, 0.5, 0.5], ["S", "4i", 0.2693, 0, 0.6979], ["S", "8j", 0.2145, 0.3507, 0.6959]]}}, "notes_on_the_results": {"notes": ["Another state ties with parallel spins, which are shown by convention.", "Through its 6 S, Pb shares edges with 3 Pb and 3 U. Through its 6 S, U shares edges with 6 Pb. That count leaves out Rb.", "The relaxed crystal is itself among the listed phases, one from Alexandria.", "The magnetic order is undecided, since the lowest states are too close to rank with confidence. The spins lie 7.3 Å or more apart and hardly couple, so they would be paramagnetic at all but the lowest temperatures.", "The gap depends on the order: in r²SCAN+rVV10 and on the same k-points, another state, with opposed spins and no net moment, has a gap that is 0.08 eV wider.", "The band gap is direct, at the zone-boundary point k = (0, 0, 0.5). Both edges of the gap belong to the majority spin. The valence bands are as high at the zone-boundary point k = (0, 1, 0), to within 0.01 eV. r²SCAN puts the filled 5f levels of uranium too high and the empty ones too low, so the real gap may be much wider than r²SCAN's. Here k is in the reciprocal axes of the conventional cell."]}, "run_times": {"relaxation_and_ground_state": ["The learned potential PET-OMat, first guess at the structure, which DFT may not use (12 atoms): 11 s on 4 vCPUs (AMD EPYC).", "r²SCAN+rVV10 single point, 7 runs (12 atoms): from 12 s (30 k-points, light settings) to 28 s (30 k-points, spin-polarised) on 4 vCPUs (Intel Xeon), summing to 2.7 min.", "r²SCAN+rVV10 single point, 5 runs (24 atoms, spin-polarised, light settings): from 17 s (15 k-points) to 22 s (16 k-points) on 16 vCPUs (Intel Xeon), summing to 98 s.", "r²SCAN+rVV10 relaxation, 4 runs (spin-polarised): from 2.1 min (12 atoms, 180 k-points, 2 steps) to 5.4 min (24 atoms, 90 k-points, 2 steps) on 16 vCPUs (Intel Xeon), summing to 12 min.", "r²SCAN+rVV10 single point with band energies, 3 runs (12 atoms, spin-polarised): from 10 s (3×3×3 k-mesh, bands at 15 k-points) to 43 s (180 k-points, bands at 69 k-points) on 16 vCPUs (Intel Xeon), summing to 88 s.", "r²SCAN+rVV10+SOC single point with band energies, 2 runs (12 atoms, 3×3×3 k-mesh): 19 s (with a search for the band edges over many further k-points) and 34 s (bands at 15 k-points) on 16 vCPUs (Intel Xeon).", "Together these used 4.5 vCPU-hours."]}}